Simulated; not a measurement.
{"formula": "AcNb6Cl18", "space_group": "R-3", "property": "refractive index and optical absorption", "method": {"name": "r²SCAN+rVV10 by independent particles, moved to HSE06's gap, without excitons, local fields, phonons or spin–orbit coupling", "program": "dft", "known_error": "We have no test on magnets, and in our tests on 54 other crystals with direct gaps over 1.2 eV, it missed the refractive index measured below the gap by 3% on average."}, "notes": ["In a magnet one shift for all transitions is crude, and those within an ion's own shell, which colour many such crystals, are missing.", "The onsets share the error of HSE06's gap. We have no test on such magnets, and in our tests on 44 magnetic insulators of 3d metals HSE06 missed the measured gap by 0.7 eV on average.", "Coordinates of k are in the reciprocal axes of the conventional cell.", "The remaining notes are on the crystal's structure and ground state.", "r²SCAN+rVV10 can choose the wrong magnetic order, or give one to a crystal that really has none."], "caution": "Some of these results are doubtful; see the notes after them.", "values": {"refractive_index_at_long_wavelengths": 2.4, "electronic_permittivity": 5.75, "refractive_index_at_589_nm": 2.56, "refractive_index_at_589_nm_by_polarisation": {"across c": 2.55, "along c": 2.58}, "birefringence_at_long_wavelengths": 0.008, "birefringence_at_589_nm": 0.027, "abbe_number": null, "onset_of_direct_absorption_at_1_per_μm_eV": 1.43, "onset_above_band_gap_eV": 0.76, "onset_of_direct_absorption_at_10_per_μm_eV": 1.45, "direct_absorption_at_589_nm_per_μm": 5.1, "efficiency_of_an_ideal_solar_cell_0.5_μm_thick_by_direct_absorption_percent": 6.3}, "structure": {"cell": {"a": 9.339, "c": 26.01}, "sites": [["Ac", "3a", 0, 0, 0], ["Nb", "18f", 0.0304, 0.1956, 0.5464], ["Cl", "18f", 0.0452, 0.2728, 0.9366], ["Cl", "18f", 0.0352, 0.2264, 0.3923], ["Cl", "18f", 0.0716, 0.2484, 0.1667]], "relaxed_in": "r²SCAN+rVV10", "starting_structure": "a guess, made by putting other elements into another crystal's structure, and relaxing or resizing it with learned potentials"}, "ground_state": {"method": "r²SCAN+rVV10", "program": "dft", "energy_above_hull_meV_per_atom": 29, "magnetic_order": "ferromagnetic", "kind_of_order_is_decided_in_this_method": false}, "notes_on_the_results": {"notes": ["Every transition is moved up by 0.39 eV, which makes the least direct gap 1.43 eV, as in HSE06. The band gap in HSE06 is 0.67 eV, and without a phonon or the flip of a spin nothing is absorbed between the two.", "The transition across r²SCAN+rVV10's least direct gap, at the zone-boundary point k = (0, 0, 1.5), is weak: its Kane energy 2|p|²/m is 0.62 eV, as a mean over polarisations (0.65 across c and 0.58 along c). That is summed over the 3 transitions within about 0.03 eV of the lowest. The first transition at that point whose mean Kane energy is 1 eV or more lies 1.61 eV higher. But absorption is strong just above that gap, so the transition across the least direct gap doesn't describe the edge.", "Up to 8 eV, the mean ε₂, smoothed by 0.1 eV, has 6 peaks, of which the lowest in energy and the most prominent are 5.5 at 1.5 eV, 11 at 3.2 eV, 11 at 4.7 eV and 5.4 at 6.6 eV.", "Light of 589 nm lies above the direct gap, so the index there is the real part of a complex one, which we haven't tested and which can change fast with the wavelength. The mean index rises by 0.4814 from 656 to 486 nm, for an Abbe number of 3.2, which doesn't count, since the crystal absorbs at or near those wavelengths.", "Sunlight (AM1.5G) offers 61.1 mA/cm² above the band gap of 0.67 eV, of which a film 500 nm thick on a mirror, with no reflection at its front, absorbs 18.7 by direct transitions. With only the radiative loss of a perfect absorber with that gap, a film's efficiency would be 6.3%.", "The remaining notes are on the crystal's structure and ground state.", "In r²SCAN+rVV10, a gap as narrow as this crystal's is often half the real one, or less."]}, "run_times": {"this_property": ["HSE06 single point with band energies (25 atoms, 9 k-points, bands at 2 k-points, spin-polarised): 89 s on 32 vCPUs (Intel Xeon).", "PBEsol+U single point (25 atoms, 9 k-points, spin-polarised): 98 s on 4 vCPUs (Intel Xeon).", "PBEsol+U single point (25 atoms, 9 k-points, spin-polarised): 63 s on 16 vCPUs (Intel Xeon).", "HSE06 single point (25 atoms, 9 k-points, spin-polarised): 63 s on 32 vCPUs (Intel Xeon).", "r²SCAN+rVV10 single point with independent-particle optics, 2 runs (25 atoms, 4×4×4 k-mesh, spin-polarised): 2.1 min (1 k-point for the optics, 80 empty bands) and 51 min (160 empty bands, k·p interpolation between the k-points) on 16 vCPUs (Intel Xeon).", "Together these used 16 vCPU-hours."]}}